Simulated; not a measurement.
{"formula": "C12H38CuN16O12", "space_group": "P-1", "property": "refractive index and optical absorption", "method": {"name": "r²SCAN+rVV10 by independent particles, moved to HSE06's gap, without excitons, local fields, phonons or spin–orbit coupling", "program": "dft", "known_error": "We have no test on magnets, and in our tests on 54 other crystals with direct gaps over 1.2 eV, it missed the refractive index measured below the gap by 3% on average."}, "notes": ["In a magnet one shift for all transitions is crude, and those within an ion's own shell, which colour many such crystals, are missing. Local fields, which are strong in a molecule or a molecular ion, would lower the index most along its bonds, and can halve the birefringence, though they hardly changed a carbonate's.", "The onsets share the error of HSE06's gap. In our tests on nine magnetic oxides of copper, HSE06's gap was always wider than the measured one, by 1.4 eV on average.", "Coordinates of k are in the reciprocal axes of the conventional cell.", "The remaining notes are on the crystal's structure and ground state.", "Without a U, the gap in r²SCAN+rVV10 of a compound with moments on an open d shell can be several times too narrow.", "r²SCAN+rVV10 can choose the wrong magnetic order, or give one to a crystal that really has none."], "caution": "Some of these results are doubtful; see the notes after them.", "values": {"refractive_index_at_long_wavelengths": 1.68, "electronic_permittivity": 2.83, "refractive_index_at_589_nm": 1.72, "refractive_index_at_589_nm_by_polarisation": {"at 28° from b": 1.63, "nearly perpendicular to the ab plane": 1.7, "at 13° from a": 1.81}, "birefringence_at_long_wavelengths": 0.159, "birefringence_at_589_nm": 0.182, "abbe_number": 26, "onset_of_direct_absorption_at_1_per_μm_eV": 3.6, "onset_above_band_gap_eV": 0.21, "onset_of_direct_absorption_at_10_per_μm_eV": 4.7, "direct_absorption_at_589_nm_per_μm": 0, "efficiency_of_an_ideal_solar_cell_0.5_μm_thick_by_direct_absorption_percent": 0.8}, "structure": {"cell": {"a": 7.567, "b": 8.659, "c": 10.638, "alpha": 91.29, "beta": 104.34, "gamma": 105.17}, "sites": [["Cu", "1a", 0, 0, 0], ["C", "2i", 0.0717, 0.46, 0.5336], ["C", "2i", 0.1652, 0.4971, 0.2323], ["C", "2i", 0.2222, 0.843, 0.907], ["C", "2i", 0.2572, 0.3826, 0.9406], ["C", "2i", 0.2967, 0.8642, 0.0512], ["C", "2i", 0.4448, 0.046, 0.5257], ["O", "2i", 0.0077, 0.1147, 0.2653], ["O", "2i", 0.2334, 0.0698, 0.6315], ["O", "2i", 0.2578, 0.9486, 0.2434], ["O", "2i", 0.2667, 0.3775, 0.2588], ["O", "2i", 0.3132, 0.2741, 0.032], ["O", "2i", 0.3651, 0.4614, 0.6383], ["N", "2i", 0.0162, 0.3029, 0.5493], ["N", "2i", 0.0781, 0.9018, 0.8652], ["N", "2i", 0.1877, 0.9141, 0.1104], ["N", "2i", 0.2439, 0.5525, 0.5764], ["N", "2i", 0.2988, 0.768, 0.832], ["N", "2i", 0.3197, 0.9646, 0.5811], ["N", "2i", 0.4601, 0.8332, 0.1101], ["N", "2i", 0.4791, 0.2038, 0.5118], ["H", "2i", 0.0301, 0.4583, 0.2574], ["H", "2i", 0.1155, 0.7655, 0.4995], ["H", "2i", 0.1028, 0.3586, 0.9119], ["H", "2i", 0.1164, 0.2441, 0.5789], ["H", "2i", 0.1348, -0.0049, 0.6666], ["H", "2i", 0.1682, 1.0042, 0.2665], ["H", "2i", 0.1786, 0.2787, 0.2789], ["H", "2i", 0.1374, 0.5161, 0.1288], ["H", "2i", 0.2493, 0.6102, 0.2896], ["H", "2i", 0.2659, 0.7761, 0.7344], ["H", "2i", 0.3043, 0.3648, 0.8537], ["H", "2i", 0.2941, 0.3065, 0.1163], ["H", "2i", 0.3224, 0.5073, 0.9819], ["H", "2i", 0.4201, 0.7379, 0.8714], ["H", "2i", 0.4136, 0.2702, 0.5537], ["H", "2i", 0.4101, 0.7373, 0.5227], ["H", "2i", 0.4924, 0.5378, 0.6636], ["H", "2i", 0.452, 0.1855, 0.9432], ["H", "2i", 0.5186, 0.867, 0.2066]], "relaxed_in": "r²SCAN+rVV10", "starting_structure": "a measured one from the Crystallography Open Database"}, "ground_state": {"method": "r²SCAN+rVV10", "program": "dft", "energy_above_hull_meV_per_atom": 314, "magnetic_order": "ferromagnetic", "kind_of_order_is_decided_in_this_method": false}, "notes_on_the_results": {"notes": ["Every transition is moved up by 1.55 eV, which makes the least direct gap 3.39 eV, as in HSE06. That is also its band gap.", "The transition across r²SCAN+rVV10's least direct gap, at the zone-boundary point k = (0.5, 0, −0.5), is forbidden or nearly so: its Kane energy 2|p|²/m is under 0.01 eV. The first transition at that point whose mean Kane energy is 1 eV or more lies 1.70 eV higher.", "Some polarisation reaches 1 per μm at 3.57 eV, but from 3.93 to 4.16 eV none does, and only at 4.80 eV do they all. The first polarisation lies nearly perpendicular to the ab plane and the last at 28° from b, 90° apart. In between, the strongest absorption falls back to 0.00 per μm, at 4.04 eV.", "Up to 10 eV, the mean ε₂, smoothed by 0.1 eV, has 6 peaks, of which the lowest in energy and the most prominent are 0.15 at 3.8 eV, 2.8 at 5.5 eV, 2.4 at 7.9 eV and 1.6 at 8.9 eV.", "A weaker band lies below the main absorption, and the onset at 1 per μm may be either's.", "The remaining notes are on the crystal's structure and ground state.", "The magnetic order is undecided, since the lowest states are too close to rank with confidence. The spins lie 7.6 Å or more apart and hardly couple, so they would be paramagnetic at all but the lowest temperatures."]}, "run_times": {"this_property": ["HSE06 single point with band energies (79 atoms, 12 k-points, bands at 7 k-points, spin-polarised): 2.0 min on 32 vCPUs (Intel Xeon).", "r²SCAN+rVV10 single point with independent-particle optics (79 atoms, 80 k-points, 300 bands, k·p interpolation between the k-points, spin-polarised): 5.5 min on 16 vCPUs (Intel Xeon).", "r²SCAN+rVV10 single point with independent-particle optics (79 atoms, 80 k-points, 1 k-point for the optics, 98 empty bands, spin-polarised): 3.5 min on 16 vCPUs (Intel Xeon).", "Together these used 3.5 vCPU-hours."]}}